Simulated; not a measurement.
{"formula": "LaRh4O8", "space_group": "R-3m", "property": "magnetic moments under pressure", "method": {"name": "r²SCAN, from cells of slightly less and more volume with the shape and atoms relaxed, at 0 K", "program": "dft", "known_error": "In our tests of r²SCAN on three strongly magnetic metals, the net moment's fall with pressure was within 12% of the measured one in two of them, but three times too small in YFe₂, and in 29 crystals whose d ln m/d ln V was 1 or more, another meta-GGA found no magnetic order in half, and typically differed by a factor of two in the rest."}, "notes": ["The remaining notes are on the crystal's structure and ground state.", "Without a U, r²SCAN can turn an insulating oxide or halide with moments into a metal.", "r²SCAN can give a metal moments that are too large, or that the real one lacks, and can choose the wrong order."], "caution": "The crystal's structure or ground state is in some doubt; see the notes after the results.", "structure": {"cell": {"a": 6.156, "c": 16.311}, "sites": [["La", "3a", 0, 0, 0], ["Rh", "3b", 0, 0, 0.5], ["Rh", "9d", 0.5, 0, 0.5], ["O", "6c", 0, 0, 0.2228], ["O", "18h", 0.1664, 0.8336, 0.5626]], "relaxed_in": "r²SCAN", "starting_structure": "a calculated one from the Alexandria database"}, "values": {"log_moment_slope_with_log_volume": 0.11, "hydrostatic_bulk_modulus_GPa": 109}, "ground_state": {"method": "r²SCAN", "program": "dft", "energy_above_hull_meV_per_atom": 60, "magnetic_order": "ferromagnetic", "kind_of_order_is_decided_in_this_method": false}, "notes_on_the_results": {"notes": ["With 2% less and more volume (steps of 0.02 in ln V), and the shape and atoms relaxed, in the same magnetic order, the pressure changes by +2.26 and −2.09 GPa, which is a bulk modulus of 109 GPa. Each 1% of volume changes a by 0.17% and c by 0.65%.", "The integral of the spin density's size, which is 0.08 μB per atom, changes by −0.21% when squeezed and by +0.23% when stretched, so d ln m/d ln V is 0.11. The net moment doesn't change.", "The remaining notes are on the crystal's structure and ground state.", "The magnetic order is undecided, since a rougher run with opposed spins, which are slight within the atomic spheres, ended near or below parallel spins and wasn't followed up.", "The ground state's Fermi level lies about 0.3 eV below a gap of about 1.5 eV, with 1 hole between them for every 13 atoms."]}, "run_times": {"this_property": ["r²SCAN relaxation in a fixed cell, 5 runs (13 atoms, 8×8×8 k-mesh, spin-polarised): from 12 s (2 steps) to 34 s (4 steps) on 16 vCPUs, summing to 2.0 min."]}}